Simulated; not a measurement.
{"formula": "URuB4", "space_group": "Cmmm", "property": "pair of antisites", "of": {"defect": "B and Ru on each other's sites", "charge": 0}, "method": {"name": "r²SCAN supercell, relaxed in a fixed cell", "program": "dft", "known_error": "It wasn't checked against measurement; in our tests larger cells changed it by up to 0.52 eV, and may change it by more where the two atoms aren't neighbours or leave their sites."}, "notes": ["Two nearby atoms of unlike elements, from among B, Ru and U, were exchanged in an antiferromagnetic supercell of 96 atoms that repeats every 9.3 Å, and all atoms were relaxed in the fixed cell.", "An element's sites are numbered in the order in which the structure lists them.", "The values leave out spin–orbit coupling.", "The remaining notes are on the crystal's structure and ground state.", "A partly filled 5f shell has several states in r²SCAN, and a calculation can end in one that is up to 0.1 eV per atom above the lowest, with another gap and another ranking of the magnetic orders. In our tests, r²SCAN's volumes for metals with moments on uranium ran from 4% too small to 7% too large.", "DFT can miss strong correlation in the 5f bands of uranium, so the real states at the Fermi level may be quite different.", "r²SCAN can give a metal moments that are too large, or that the real one lacks, and can choose the wrong order."], "caution": "The crystal's structure or ground state is in some doubt; see the notes after the results.", "values": {"energy_to_exchange_two_nearby_atoms_eV": 3.84}, "structure": {"cell": {"a": 7.338, "b": 9.428, "c": 3.54}, "sites": [["U", "4i", 0, 0.2004, 0], ["Ru", "4g", 0.3125, 0, 0], ["B", "4h", 0.1223, 0, 0.5], ["B", "4j", 0, 0.4081, 0.5], ["B", "8q", 0.2234, 0.3416, 0.5]], "relaxed_in": "r²SCAN", "starting_structure": "a calculated one from the Materials Project"}, "ground_state": {"method": "r²SCAN", "program": "dft", "energy_above_hull_meV_per_atom": 0, "magnetic_order": "antiferromagnetic"}, "notes_on_the_results": {"notes": ["The cheapest pair that stays exchanged is B1–Ru (2.25 Å), whose exchange takes 3.84 eV.", "The mean distance to the atoms that were nearest to each site goes from 1.85 to 2.15 Å with Ru on B1's site (3 B, which end at 2.04 to 2.38 Å) and from 2.34 to 2.44 Å with B on Ru's site (1 Ru and 9 B, which end at 1.78 to 3.30 Å). Those atoms are each site's nearest before the swap, and needn't be so afterwards. The distances that shorten by 0.4 Å or more, to under 3.6 Å, are 3 B–B from 2.31 to 1.83 Å, 2 B–Ru from 2.90 to 2.46 Å, 2 B–B from 2.40 to 1.96 Å, 1 B–Ru from 3.54 to 2.86 Å and 2 B–Ru from 4.01 to 3.47 Å. In all, 1 B and 1 Ru move by 0.8 Å.", "It has a net moment of 0.32 μB.", "A learned potential (PET-OMat) gave DFT its first guesses, and found no other low minimum by pushing the atoms around this pair, leaving aside any in which it goes back. Also relaxed: B3–Ru (2.33 Å), 0.57 eV higher; another B3–Ru (2.33 Å), 0.59 eV higher; B2–Ru (4.81 Å), 3.31 eV higher. Part of that comparison is only on the relaxation's coarser k-points. B2–Ru (2.40 Å), B2–U (2.64 Å), B3–U (2.72 Å), B1–U (2.73 Å), another B3–U (2.72 Å), B3–U (2.76 Å), B3–U (2.75 Å) and B1–U (2.75 Å) don't count, since on relaxing one of the two atoms goes back to its own site. Further pairs were relaxed only with that potential, which puts Ru–U (2.97 Å), Ru–U (3.14 Å), B2–U (4.20 Å) and 7 more higher, though it can misrank them.", "The remaining notes are on the crystal's structure and ground state.", "The ground state's moments on uranium are the spins alone, without the orbital moments that spin–orbit coupling brings. The real moments on uranium, and their order, may be quite different, and in many such metals they vanish."]}, "run_times": {"this_property": ["The learned potential PET-OMat, relaxations of a supercell with an antisite pair, 2 runs (96 atoms): 65 s (13 defect positions) and 6.0 min (9 defect positions) on 16 vCPUs (AMD EPYC).", "r²SCAN relaxation in a fixed cell, 14 runs (96 atoms, 18 k-points, spin-polarised): from 4.1 min (5 steps) to 35 min (21 steps) on 16 vCPUs (Intel Xeon), summing to 3.5 h.", "r²SCAN single point, 19 runs (spin-polarised): from 13 s (24 atoms, 72 k-points) to 6.9 min (96 atoms, 18 k-points) on 16 vCPUs (Intel Xeon), summing to 69 min.", "r²SCAN single point, 2 runs (96 atoms, 144 k-points, spin-polarised): 12 to 14 min each on 32 vCPUs (Intel Xeon).", "Together these used 91 vCPU-hours.", "Its runs, timed or not, include those on the perfect crystal."]}}